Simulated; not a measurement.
{"formula": "AgMnSe2", "space_group": "R3m", "property": "magnetic moments under pressure", "method": {"name": "r²SCAN, from cells of slightly less and more volume with the shape and atoms relaxed, at 0 K", "program": "dft", "known_error": "In our tests of r²SCAN on three strongly magnetic metals, the net moment's fall with pressure was within 12% of the measured one in two of them, but three times too small in YFe₂, and in 29 crystals whose d ln m/d ln V was 1 or more, another meta-GGA found no magnetic order in half, and typically differed by a factor of two in the rest."}, "notes": ["The remaining notes are on the crystal's structure and ground state.", "Without a U, r²SCAN can turn an insulating sulfide or selenide with moments into a metal, as r²SCAN did GaV₄S₈ in our tests, though most such metals had no gap in HSE06 either.", "r²SCAN can give a metal moments that are too large, or that the real one lacks, and can choose the wrong order."], "caution": "The crystal's structure or ground state is in some doubt; see the notes after the results.", "structure": {"cell": {"a": 3.787, "c": 21.099}, "sites": [["Ag", "3a", 0, 0, 0], ["Mn", "3a", 0, 0, 0.1501], ["Se", "3a", 0, 0, 0.4128], ["Se", "3a", 0, 0, 0.8803]], "relaxed_in": "r²SCAN", "starting_structure": "a calculated one from the Alexandria database"}, "values": {"log_moment_slope_with_log_volume": 0.53, "hydrostatic_bulk_modulus_GPa": 60.5}, "ground_state": {"method": "r²SCAN", "program": "dft", "energy_above_hull_meV_per_atom": 30, "magnetic_order": "ferromagnetic"}, "notes_on_the_results": {"notes": ["With 2% less and more volume (steps of 0.02 in ln V), and the shape and atoms relaxed, in the same magnetic order, the pressure changes by +1.26 and −1.16 GPa, which is a bulk modulus of 60.5 GPa. Each 1% of volume changes a by 0.46% and c by 0.08%.", "The integral of the spin density's size, which is 1.15 μB per atom, changes by −1.06% when squeezed and by +1.07% when stretched, so d ln m/d ln V is 0.53. The net moment doesn't change.", "The remaining notes are on the crystal's structure and ground state.", "The Mn ions lie on a symmetry axis and, by a rough count from the net moment, may have their d level partly filled, and no run started from a Jahn–Teller distortion that alternates from ion to ion. So r²SCAN could have missed a gap that needs such a distortion, or an order of the orbitals or charges."]}, "run_times": {"this_property": ["r²SCAN relaxation in a fixed cell, 5 runs (4 atoms, 2,916 k-points, spin-polarised): from 24 s to 68 s (both of those: 1 step) on 16 vCPUs, summing to 3.4 min."]}}